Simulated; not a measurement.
{"formula": "LiPb2BiO4", "space_group": "Pmmn", "property": "one free layer's structure and bands, and the energy to peel it off the crystal", "method": {"name": "r²SCAN+rVV10", "program": "dft", "known_error": "In our tests its exfoliation energies lay within the wide scatter of measurements for three crystals and 35% under the one measurement for a fourth, the gaps of 11 monolayers were on average a fifth narrower than tunnelling spectra give on a substrate (which itself narrows them), and the ionisation energies of three dichalcogenides were within 0.15 eV of the usual values on a substrate, so that with the narrow gaps their affinities came out 0.4 to 0.6 eV too large, while wide-gap BN's ionisation energy was 1.5 eV too small."}, "notes": ["The layer is polar, so its ionisation energies and affinities are for its lower face and then its upper one, by the heights in its structure.", "The layer's values leave out spin–orbit coupling, which can narrow a gap by up to about 1 eV, and move its edges, where they have Pb or Bi states.", "The layer was relaxed with about 14 Å of vacuum between its images, keeping its symmetry, and wasn't tested for distortions or unstable vibrations. Its cell is converged to about 0.3% by its stress, with any steps made between relaxations in fixed cells.", "The space group and the ground state are the bulk crystal's, as are the sizes of the errors in the later notes, though their warnings about the method hold for the layer too.", "The remaining notes are on the crystal's structure and ground state.", "Without spin–orbit coupling, a wide gap in r²SCAN+rVV10 of an oxide of Bi is typically within about 10% of the measured edge of absorption."], "caution": "Some of these results are doubtful; see the notes after them.", "structure": {"free_layer": {"layer_group_in_its_standard_setting": "pmm2", "cell": {"a": 4.212, "b": 7.263, "gamma": 90.0}, "columns": ["element", "x", "y", "height_Å"], "atoms": [["Li", 0.0, 0.0, -0.31], ["Pb", 0.5, 0.2545, 1.166], ["Pb", 0.5, 0.7455, 1.166], ["Bi", 0.0, 0.5, -1.166], ["O", 0.5, 0.5, -0.418], ["O", 0.5, 0.0, 0.029], ["O", 0.0, 0.273, 0.112], ["O", 0.0, 0.727, 0.112]], "relaxed_in": "r²SCAN+rVV10"}, "bulk_crystal": {"origin_choice": 2, "cell": {"a": 4.288, "b": 7.246, "c": 9.704}, "sites": [["Li", "2a", 0.25, 0.25, 0.197], ["Pb", "4e", 0.25, 0.0116, 0.6675], ["Bi", "2b", 0.25, 0.75, 0.0904], ["O", "2a", 0.25, 0.25, 0.8369], ["O", "2b", 0.25, 0.75, 0.7767], ["O", "4e", 0.25, 0.5215, 0.2264]], "relaxed_in": "r²SCAN+rVV10", "starting_structure": "a calculated one from the Alexandria database"}}, "values": {"exfoliation_energy_meV_per_Å2": 16.5, "exfoliation_energy_meV_per_atom": 64, "exfoliation_energy_from_a_better_stacking_meV_per_Å2": 21.1, "layer_band_gap_eV": 3.34, "layer_gap_is_direct": false, "layer_least_direct_gap_eV": 3.49, "layer_valence_top_at": "S", "layer_conduction_bottom_at": "Γ", "layer_ionisation_energy_eV": [4.58, 5.1], "layer_electron_affinity_eV": [1.23, 1.76], "layer_step_in_vacuum_level_eV": 0.53, "layer_magnetic_order": "none", "layer_thickness_between_outermost_nuclei_Å": 2.33, "layer_strain_when_freed_percent": {"least": -1.8, "greatest": 0.2}, "layer_spacing_in_the_crystal_Å": 4.85, "shortest_contact_between_layers_Å": 3.04}, "ground_state": {"method": "r²SCAN+rVV10", "program": "dft", "energy_above_hull_meV_per_atom": 77, "magnetic_order": "none"}, "notes_on_the_results": {"notes": ["By an estimate from runs of rigid layers, the crystal would gain 4.6 meV/Å² by sliding its layers to another stacking.", "Where the edges lie is less sure than the gap, since other valleys may come close.", "The layer's gap in HSE06 isn't given, since that is set up only for a layer with a gap of its own whose two faces' vacuum levels differ by under 0.5 eV.", "In the DFT code's r²SCAN+rVV10, with no dipole correction, the layer's gap is 3.31 eV with spin–orbit coupling and 3.32 eV without. Without the dipole correction, the field of the layer's images can move both these results, so neither can be set against the 3.34 eV that it has with that correction.", "The gap with spin–orbit coupling isn't given as a value, since its run lacks a dipole correction.", "The lowest empty level lies so near the vacuum's that it may be a diffuse state, which spreads out from the layer's faces. Its depth, and so the gap and the affinity, can depend much on the functional.", "The shortest contact between the crystal's layers is Bi–O, which may be partly a chemical bond, unlike those in the van der Waals crystals of our tests."]}, "run_times": {"this_property": ["r²SCAN+rVV10 single point, 23 runs: from 14 s (8 atoms, 12 k-points, cell with vacuum) to 60 s (16 atoms, 72 k-points) on 4 vCPUs (Intel Xeon), summing to 12 min.", "r²SCAN+rVV10 single point, 52 runs (16 atoms, 72 k-points): 5 to 22 s each on 16 vCPUs, summing to 11 min.", "r²SCAN+rVV10 relaxation in a fixed cell, 4 runs (8 atoms, 24 k-points, cell with vacuum): from 28 s (5 steps) to 52 s (6 steps) on 4 vCPUs (Intel Xeon), summing to 2.6 min.", "r²SCAN+rVV10 single point with band energies, 2 runs (8 atoms, 24 k-points, bands at 44 k-points, cell with vacuum): 13 to 14 s each on 16 vCPUs (Intel Xeon).", "r²SCAN+rVV10 single point with band energies, 2 runs (8 atoms, 24 k-points, bands at 16 k-points, cell with vacuum): 20 to 26 s each on 4 vCPUs (Intel Xeon).", "r²SCAN+rVV10+SOC single point with band energies (8 atoms, 12 k-points, bands at 12 k-points, cell with vacuum): 20 s on 16 vCPUs (Intel Xeon).", "Together these used 4.2 vCPU-hours."]}}